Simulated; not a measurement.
{"formula": "La8CoRuRh2", "space_group": "P2/m", "property": "plasma frequency and Fermi velocity", "method": {"name": "r²SCAN", "program": "The DFT code and BoltzTraP2 26.3.1", "known_error": "In our tests on 28 metals, its plasma frequencies missed the measured ones by 13% in the median and were mostly too high, most of all in the magnets Fe and FeSn, at 1.7 and 2.6 times the measured."}, "notes": ["BoltzTraP2 interpolated the bands from 1098 irreducible k-points. The sums over the Fermi surface are at 300 K, without spin–orbit coupling. The plasma frequency is Drude's, unscreened. All electrons are taken to have one mean free path λ, which isn't calculated. Correlations that make electrons heavier are left out.", "The remaining notes are on the crystal's structure and ground state.", "r²SCAN puts the magnetic metals Cr, Fe and Co too low in energy beside many of their compounds, so one that has been made can seem unstable, most of all where that element is among its competing phases."], "structure": {"cell": {"a": 6.724, "b": 8.476, "c": 6.755, "beta": 89.74}, "sites": [["La", "2m", 0.2807, 0, 0.3194], ["La", "2n", 0.2807, 0.5, 0.3218], ["La", "4o", 0.2079, 0.2446, 0.8272], ["Co", "1a", 0, 0, 0], ["Ru", "1b", 0, 0.5, 0], ["Rh", "2l", 0.5, 0.2483, 0.5]], "relaxed_in": "r²SCAN", "starting_structure": "a calculated one from the Alexandria database"}, "values": {"plasma_frequency_eV": 2.48, "rms_fermi_velocity_1e5_m_per_s": 3.13, "resistivity_times_mean_free_path_1e-16_ohm_m2": 26.6, "lowest_plasma_frequency_eV": 2.15, "highest_plasma_frequency_eV": 2.74, "resistivity_times_mean_free_path_along_best_axis_1e-16_ohm_m2": 22.4, "resistivity_times_mean_free_path_along_worst_axis_1e-16_ohm_m2": 34.5}, "ground_state": {"method": "r²SCAN", "program": "dft", "energy_above_hull_meV_per_atom": 51, "magnetic_order": "none"}, "notes_on_the_results": {"notes": ["The plasma frequency is 2.74 eV along b, 2.53 at 6° from [101] and 2.15 at 6° from [10−1], with a root mean square of 2.48. On their own k-mesh, these sums have 0.77 states per eV and atom at the Fermi level.", "The resistivity times λ is 22.4 × 10⁻¹⁶ Ω m² along b, 25.4 at 2° from [101] and 34.5 at 2° from [10−1], with a harmonic mean of 26.6."]}, "run_times": {"this_property": ["r²SCAN single point with band energies, 7 runs (12 atoms, 108 k-points): from 20 s (bands at 65 k-points) to 83 s (bands at 1,098 k-points) on 16 vCPUs (AMD EPYC), summing to 5.2 min.", "BoltzTraP2, band interpolation and Boltzmann transport, 4 runs (12 atoms, 7 bands): from 2 s (65 irreducible k-points) to 6 s (1,098 irreducible k-points) on 4 vCPUs (AMD EPYC), summing to 14 s.", "Together these used 84 vCPU-minutes."]}}